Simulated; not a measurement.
{"formula": "PdAuBi2", "space_group": "P-3m1", "property": "surface energy and work function", "of": {"face": "(1 0 -1 1)", "termination": "half a plane of Pd, with Bi at 1.41 Å beneath it as cut"}, "method": {"name": "r²SCAN on a slab", "program": "dft", "known_error": "In our r²SCAN tests, work functions were 0.2 eV too low on average and up to 0.7 (37 faces of 16 crystals), and five elements' mean surface energies within 21% of measurement; compounds' are untested."}, "notes": ["The surface stress is rough: in our test on one face of a metal, it went from 0.8 to 1.9 N/m with the mesh and the thickness.", "The cut leaves half of one plane on each side, and a face that ends in a whole plane can have very different values.", "The cut breaks 9.9 Pd–Bi (2.87 Å), 6.6 Au–Bi (3.00 Å) and 3.3 Pd–Au (2.82 Å) bonds per nm², for the two new faces together.", "The slab is bare and stoichiometric. A learned potential (PET-OMat) chose its cut and starting positions, from which r²SCAN relaxed it. A reconstruction may have been missed, and no other thickness was tried.", "The values leave out spin–orbit coupling."], "structure": {"cell": {"a": 4.452, "c": 5.634}, "sites": [["Pd", "1a", 0, 0, 0], ["Au", "1b", 0, 0, 0.5], ["Bi", "2d", "1/3", "2/3", 0.225]], "relaxed_in": "r²SCAN", "starting_structure": "a calculated one from the Open Quantum Materials Database", "slab": {"atoms": 40, "thickness_A": 15.9, "surface_cell": {"a": 7.18, "b": 8.9, "gamma": 108.1}}}, "values": {"surface_energy_J_per_m2": 0.68, "work_function_eV": 4.41, "tensile_surface_stress_averaged_over_directions_N_per_m": 0.3, "outer_atoms_move_out_from_slab_middle_A": {"Pd": -0.62}}, "ground_state": {"method": "r²SCAN", "program": "dft", "energy_above_hull_meV_per_atom": 0, "magnetic_order": "none"}, "notes_on_the_results": {"notes": ["Another cut of this face gives 0.69 J/m², as the mean of its two sides."]}, "run_times": {"this_property": ["The learned potential PET-OMat, first guess at the structure, which DFT may not use (4 atoms): 9 s on 4 vCPUs (AMD EPYC).", "The learned potential PET-OMat, screening and relaxations of candidate slabs, 3 runs (at most 112 atoms): from 20 s (1 face) to 2.7 min (12 faces) on 16 vCPUs, summing to 3.6 min.", "r²SCAN relaxation in a fixed cell, 5 runs (cell with vacuum): from 19 s (12 atoms, 81 k-points, 6 steps) to 2.5 min (40 atoms, 30 k-points, 6 steps) on 16 vCPUs, summing to 5.3 min.", "r²SCAN single point, 6 runs: from 22 s (8 atoms, 1,248 k-points) to 2.1 min (40 atoms, 56 k-points, cell with vacuum) on 16 vCPUs (AMD EPYC), summing to 5.4 min.", "r²SCAN single point, 4 runs: from 14 s (4 atoms, 2,028 k-points) to 59 s (4 atoms, 2,210 k-points) on 4 vCPUs (AMD EPYC), summing to 2.6 min.", "Together these used 4.0 vCPU-hours.", "These runs were for 5 cuts of its faces together."]}}